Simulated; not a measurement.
{"formula": "NiNpMoO6", "space_group": "P-31c", "property": "magnetic ground state among collinear orders", "method": {"name": "r²SCAN+U (U = 2.4 eV on Ni and 2.7 eV on Mo)", "program": "dft", "known_error": "On oxides and halides with a U in our tests, it told rightly whether a magnet has a net moment or is an antiferromagnet in 158 of 184, missed measured ordered moments by 0.3 μB on average, and gave an order to 10 of 11 that really have none."}, "notes": ["The moments are spins alone, and a site's is that within a sphere whose radius is about 0.4 of its atom's shortest bond. That holds only a third to three quarters of a 4d or 5d ion's spin.", "The values with spin–orbit coupling rest on a further run, with no atom moved and the spins started along c. All the others leave it out. A small change in an actinide's spin doesn't show that the coupling matters little.", "A partly filled 5f shell has several states in r²SCAN, and a calculation can end in one that is up to 0.1 eV per atom above the lowest, with another gap and another ranking of the magnetic orders.", "The moments on neptunium are the spins alone, without the orbital moment, which opposes the spin and is usually as large or larger. The real moments on neptunium, and their order, may be quite different, or they may vanish.", "The fillings of the 5f orbitals in these states weren't compared, so some of the difference between them may not be a coupling of the spins.", "r²SCAN puts the filled 5f levels of neptunium too high and the empty ones too low, so the real gap may be much wider than r²SCAN's, as it was by 1.5 to 2 eV in our tests of three dioxides."], "caution": "Some of these results are doubtful; see the notes after them.", "structure": {"cell": {"a": 5.14, "c": 9.142}, "sites": [["Ni", "2c", "1/3", "2/3", 0.25], ["Np", "2d", "2/3", "1/3", 0.25], ["Mo", "2b", 0, 0, 0], ["O", "12i", -0.003, 0.3224, 0.6271]], "relaxed_in": "r²SCAN+U (U = 2.4 eV on Ni and 2.7 eV on Mo)", "starting_structure": "a calculated one from the Alexandria database"}, "values": {"magnetic_order": "ferrimagnetic", "kind_of_order_is_decided_in_this_method": true, "net_moment_μB_per_formula_unit": 1.0, "magnetisation_T": 0.11, "site_moments_μB": {"Ni": -1.65, "Np": 1.3, "Mo": 1.05, "O": -0.1}, "with_spin_orbit": {"sizes_of_spin_moments_μB": {"Ni": 1.65, "Np": 1.2, "Mo": 1.05}, "net_spin_moment_μB_per_formula_unit": 0.93}, "without_it_on_the_same_k_points": {"sizes_of_spin_moments_μB": {"Ni": 1.65, "Np": 1.3, "Mo": 1.05}, "net_spin_moment_μB_per_formula_unit": 1.0}, "list_of_orders": [{"order": "the ground state's order (spins opposed in all of the Ni–Np pairs at 2.97 Å, all of the Mo–Ni pairs at 3.75 Å, none of the Mo–Np pairs at 3.75 Å and none of the Mo–Mo pairs at 4.57 Å)", "energy_meV_per_magnetic_atom": -51}, {"order": "spins opposed in half of the Ni–Np pairs at 2.97 Å, half of the Mo–Ni pairs at 3.75 Å, none of the Mo–Np pairs at 3.75 Å and none of the Mo–Mo pairs at 4.57 Å", "energy_meV_per_magnetic_atom": -26}, {"order": "spins opposed in half of the Ni–Np pairs at 2.97 Å, all of the Mo–Ni pairs at 3.75 Å, half of the Mo–Np pairs at 3.75 Å and none of the Mo–Mo pairs at 4.57 Å", "energy_meV_per_magnetic_atom": -23}, {"order": "parallel spins", "energy_meV_per_magnetic_atom": 0}, {"order": "Mo opposed to Ni and Np (spins opposed in none of the Ni–Np pairs at 2.97 Å, all of the Mo–Ni pairs at 3.75 Å, all of the Mo–Np pairs at 3.75 Å and none of the Mo–Mo pairs at 4.57 Å) (0.8 μB on Np)", "energy_meV_per_magnetic_atom": 5.3}, {"order": "Ni and Mo opposed to Np (spins opposed in all of the Ni–Np pairs at 2.97 Å, none of the Mo–Ni pairs at 3.75 Å, all of the Mo–Np pairs at 3.75 Å and none of the Mo–Mo pairs at 4.57 Å) (0.8 μB on Np)", "energy_meV_per_magnetic_atom": 50}]}, "ground_state": {"method": "r²SCAN+U", "program": "dft", "energy_above_hull_meV_per_atom": 125}, "notes_on_the_results": {"notes": ["By their coarse meshes of k-points, the list's energies can be several meV off.", "Spins are opposed in all of the Ni–Np pairs at 2.97 Å and in all of the Mo–Ni pairs at 3.75 Å.", "This is the lowest state found from 23 collinear starts. The list's distances and energies, per Ni or Np or Mo atom, are from rougher runs with fewer k-points, on the structure relaxed from parallel spins. With the two compared states relaxed and with the full k-points, this state lies 52 meV per Ni or Np or Mo atom below parallel spins. The list leaves out further states, from −14.1 up.", "The electrons with a U may settle in several states, and this is the lowest that a search found in this cell."]}}